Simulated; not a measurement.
{"material": "amorphous As₂₀Sb₁₁Te₆₉", "family": "selector and phase-change alloys", "design": {"base": "Te", "second": "Sb", "second_percent": 11, "third": "As", "third_percent": 20, "fourth": null, "fourth_percent": 0}, "nominal_atomic_percent": {"As": 20.0, "Sb": 11.0, "Te": 69.0}, "method": "One cell of this glass, which learned potentials quenched from the melt and DFT then relaxed. One cell's values scatter about the glass's. The melts were cooled under a load, which was chosen to bring six trial glasses near their measured densities. So fast a quench leaves more disorder than a real glass has, and the composition may really crystallise or unmix. The cells were relaxed in r²SCAN+rVV10 at one k-point, without spin, first by VASP and then more tightly by our DFT code, which moved this cell's atoms by up to 0.47 Å. The density, the neighbours, the spectrum and HSE06's levels are our DFT code's, of the cells as it left them. The moduli, the formation energy and any dielectric constant are VASP's, of the cells as VASP had left them. A cell counts as relaxed if no force is over 0.15 eV/Å. A learned potential proposes how the ions follow a strain or a field, and directions in which it slides are pinned. That can leave one cell's modulus a fifth too high. The moduli are Voigt's averages, an upper bound. Neighbours are counted within 0.4 Å of the sum of their covalent radii but not across four-membered rings, and their means are over the atoms. The mean bond length averages each kind of bond's median. The formation energy is from the elements' crystals and molecules, whose runs had their own cutoff and k-meshes, with no correction. The electrons' responses are plain r²SCAN's. The spectrum is our DFT code's, of independent electrons on a 2×2×2 mesh, with the empty bands raised by HSE06's shift. Tauc's line is fitted where α is 100,000 to 400,000 per cm. The index is at 1550 nm, from that spectrum alone. The index leaves out the defects' absorption, below the Tauc gap or under 0.25 eV in r²SCAN. From that cut up to the foot of the range of Tauc's fit, or to 0.2 eV above the cut if that is higher, ε₂ is capped by a curve of Tauc's form, (1 − cut/E)², which is scaled to meet the spectrum there, so that ε₂ falls to zero with no step. That shape is a choice. The cut, and the share of ε₂ that the cap keeps, are the whole glass's. A nearly gapless cell's index can be a fifth from the others'. The gap between a cell's HSE06 levels is left out where its gap at Γ in r²SCAN+rVV10 is under 0.25 eV, as such a cell may have a lower state with spin.", "check_against_measurements": {"summary": "Against measurements on chalcogenide films and glasses, this method's mean error, and its root-mean-square error in a change, were: density 3% low and 4% (32 cases, and 1 with no value); Young's modulus 14% low and 20% (32 cases); index 7% high and 11% (18 cases); dielectric constant κ 4% high and 24% (8 cases, and 2 with no value); Tauc gap 22% low and 29% (27 cases). Over amorphous materials of all sorts, they were 1% high and 2% for 50 bond lengths, and 1% high and 13% for 53 coordination numbers. Between like materials the Tauc gap did no better than predicting no change. There were too few cases to judge dielectric constant κ. No formation energy or thermal conductivity was compared. The check didn't have the cap on the spectrum, or our DFT code's relaxation, spectra and levels, so the errors with those are untested.", "properties": {"density": {"bar": "met", "least_change_taken_as_resolved": "10%"}, "Young's modulus": {"bar": "missed, with an error in a change of 20%, against a bar of 13% and 44% for predicting no change", "least_change_taken_as_resolved": "22%"}, "refractive index": {"bar": "missed, with an error in a change of 11%, against a bar of 3.5% and 22% for predicting no change", "least_change_taken_as_resolved": "13%"}, "mean bond length": {"bar": "missed, with an error in a change of 2.7% among films, against a bar of 2% and 22% for predicting no change", "least_change_taken_as_resolved": "4%"}, "mean coordination number": {"bar": "missed, with an error in a change of 13% (15% among films), against a bar of 10% and 69% for predicting no change", "least_change_taken_as_resolved": "17%"}}, "failed": {"Tauc gap, between like materials": "an error in a change of 29%, against a bar of 9% and 24% for predicting no change"}}, "atoms_in_the_cell": {"As": 19, "Sb": 11, "Te": 67}, "density_g_per_cm3": 5.702, "youngs_modulus_gpa": null, "mean_coordination": 2.392, "mean_bond_length_angstrom": 2.765, "formation_energy_ev_per_atom": 0.081, "refractive_index": 4.73, "tauc_gap_ev": 0.711, "bulk_modulus_gpa": null, "shear_modulus_gpa": null, "hse06_gap_between_levels_at_gamma_ev": null, "failures": ["It gave no response to a field. As VASP had left it, its gap in r²SCAN is under 0.25 eV, which is too narrow for a finite field."], "structure_from_the_learned_potential": {"cubic_cell_side_angstrom": 14.782, "positions_angstrom": {"As": [[0.63, 14.529, 5.386], [3.58, 2.202, 12.225], [5.775, 11.687, 12.28], [14.558, 12.23, 5.474], [1.931, 11.017, 5.88], [12.069, 12.239, 2.267], [13.902, 11.905, 7.853], [3.032, 14.308, 8.41], [10.82, 1.952, 14.007], [13.167, 9.634, 7.218], [11.529, 12.911, 14.706], [3.874, 4.74, 3.799], [12.681, 14.649, 2.616], [7.396, 10.09, 8.566], [4.52, 8.616, 10.52], [5.12, 11.254, 3.27], [8.562, 7.646, 0.486], [2.915, 12.17, 2.482], [10.068, 6.725, 10.77]], "Sb": [[4.872, 1.306, 1.618], [0.988, 2.735, 7.383], [14.056, 9.571, 3.278], [9.583, 2.963, 8.18], [5.17, 1.421, 5.572], [11.446, 10.01, 11.216], [9.072, 9.837, 2.893], [13.054, 2.967, 5.234], [7.324, 8.763, 4.949], [6.652, 0.714, 10.815], [12.985, 5.309, 8.641]], "Te": [[1.183, 4.619, 9.506], [3.864, 6.27, 12.052], [4.956, 11.472, 9.786], [11.206, 8.547, 4.318], [10.093, 5.884, 8.265], [6.076, 2.316, 13.091], [1.672, 11.39, 8.478], [9.727, 9.216, 7.508], [7.018, 9.356, 12.268], [0.72, 4.148, 13.748], [13.795, 6.563, 12.366], [0.526, 8.699, 5.807], [10.381, 3.911, 5.054], [2.583, 8.09, 8.664], [7.851, 13.346, 12.243], [6.448, 14.244, 3.082], [13.533, 8.445, 9.54], [14.303, 7.12, 1.963], [8.459, 5.233, 14.121], [12.338, 14.774, 5.214], [1.778, 9.936, 1.695], [12.581, 2.419, 8.299], [14.594, 2.843, 11.454], [10.002, 10.919, 13.91], [8.992, 1.627, 4.137], [11.511, 14.242, 11.169], [0.531, 14.24, 2.71], [11.294, 3.614, 1.309], [11.442, 6.669, 2.253], [2.215, 1.875, 14.456], [13.133, 0.948, 13.383], [3.76, 2.143, 8.006], [13.478, 11.967, 11.497], [12.054, 8.564, 13.561], [13.237, 5.873, 5.85], [9.497, 12.663, 9.654], [3.26, 13.816, 5.627], [2.069, 5.391, 5.557], [2.746, 10.122, 11.892], [9.712, 14.728, 0.536], [3.614, 12.908, 0.02], [5.202, 5.073, 0.297], [5.027, 8.581, 3.193], [8.387, 6.35, 2.722], [2.918, 2.304, 3.616], [11.65, 4.816, 11.661], [9.837, 12.429, 3.608], [0.515, 0.219, 8.735], [6.805, 3.851, 8.693], [6.366, 11.039, 6.318], [4.321, 6.606, 7.065], [13.786, 3.17, 2.333], [10.656, 11.806, 7.185], [0.995, 13.522, 14.071], [9.483, 1.885, 10.852], [6.625, 14.567, 7.581], [6.069, 8.794, 0.204], [6.721, 7.523, 8.663], [6.642, 11.752, 1.202], [14.61, 10.953, 14.164], [2.796, 5.762, 1.591], [6.599, 3.465, 2.217], [1.955, 7.819, 13.301], [3.77, 14.497, 11.356], [7.703, 5.834, 11.554], [9.159, 0.152, 6.532], [6.507, 4.142, 5.956]]}}, "structure_relaxed_by_dft": {"cubic_cell_side_angstrom": 14.88, "positions_angstrom": {"As": [[0.722, 14.476, 5.544], [3.27, 2.206, 12.167], [5.84, 12.079, 12.543], [14.694, 12.164, 5.572], [1.992, 10.978, 5.911], [12.503, 12.047, 2.183], [14.13, 11.834, 7.991], [3.156, 14.367, 8.646], [10.779, 1.57, 14.12], [13.309, 9.573, 7.365], [11.723, 12.811, 14.822], [4.043, 4.777, 3.872], [13.099, 14.568, 2.413], [7.712, 10.504, 8.413], [4.923, 9.148, 10.65], [4.896, 11.138, 3.37], [8.519, 7.672, 0.453], [2.608, 11.668, 2.482], [10.238, 6.911, 10.577]], "Sb": [[4.743, 1.15, 1.747], [0.652, 2.483, 7.67], [14.189, 9.374, 3.325], [8.865, 3.098, 8.387], [5.256, 1.453, 5.855], [11.541, 9.875, 11.128], [9.361, 9.789, 2.893], [13.054, 2.851, 4.985], [7.534, 8.913, 4.963], [6.685, 0.772, 11.047], [12.996, 5.183, 8.552]], "Te": [[0.976, 4.503, 9.571], [3.838, 6.37, 11.315], [5.388, 11.772, 9.934], [11.248, 8.29, 4.452], [10.076, 5.817, 8.149], [5.797, 2.948, 12.58], [1.822, 11.232, 8.54], [10.075, 9.659, 7.283], [7.107, 9.709, 12.442], [0.744, 4.298, 13.915], [13.788, 6.581, 12.531], [0.562, 8.62, 6.033], [10.519, 4.038, 4.903], [2.7, 7.994, 9.09], [7.945, 13.696, 12.701], [6.567, 14.366, 3.265], [13.709, 8.432, 9.734], [14.231, 6.919, 2.029], [8.417, 5.359, 14.002], [12.4, 14.814, 4.923], [1.499, 9.53, 1.398], [12.605, 2.348, 8.228], [14.375, 2.811, 11.858], [10.021, 10.975, 14.045], [8.985, 1.918, 3.959], [11.56, 14.249, 11.264], [0.869, 14.421, 2.893], [11.214, 3.608, 0.87], [11.384, 6.643, 2.166], [2.262, 2.005, 14.576], [13.265, 0.836, 13.626], [3.766, 2.054, 8.222], [13.48, 12.077, 11.427], [11.962, 8.63, 13.611], [13.504, 5.762, 5.789], [9.505, 12.807, 9.964], [3.28, 13.795, 5.841], [2.208, 5.44, 5.634], [2.895, 10.251, 12.158], [10.136, 14.633, 1.064], [3.479, 12.805, 0.275], [5.116, 5.141, 0.2], [5.261, 8.549, 3.204], [8.2, 6.421, 2.7], [2.976, 2.356, 3.758], [11.679, 4.946, 11.637], [10.39, 12.274, 3.715], [0.61, 0.015, 9.045], [6.396, 4.454, 8.727], [6.426, 11.251, 6.225], [4.223, 6.95, 7.064], [13.584, 2.954, 2.122], [10.855, 12.326, 7.467], [0.922, 13.555, 14.361], [9.352, 2.253, 11.036], [7.089, 0.255, 7.804], [6.125, 8.921, 0.166], [6.923, 8.015, 8.726], [6.63, 12.061, 1.596], [14.497, 11.065, 13.987], [2.808, 5.687, 1.629], [6.505, 3.358, 1.936], [2.374, 7.739, 13.205], [3.792, 14.575, 11.646], [7.822, 6.48, 11.527], [9.318, 0.088, 6.083], [6.443, 4.191, 5.958]]}}, "structure_as_vasp_had_left_it": {"cubic_cell_side_angstrom": 14.864, "positions_angstrom": {"As": [[0.646, 14.525, 5.505], [3.35, 2.266, 12.193], [5.708, 11.957, 12.445], [14.638, 12.198, 5.544], [1.979, 11.077, 5.951], [12.472, 12.057, 2.17], [14.011, 11.892, 7.957], [3.096, 14.345, 8.582], [10.703, 1.593, 14.102], [13.264, 9.589, 7.347], [11.69, 12.808, 14.784], [4.097, 4.803, 3.756], [13.0, 14.612, 2.408], [7.552, 10.426, 8.504], [4.658, 8.939, 10.551], [4.942, 11.126, 3.397], [8.545, 7.689, 0.489], [2.636, 11.784, 2.584], [10.266, 6.91, 10.62]], "Sb": [[4.943, 1.164, 1.679], [0.783, 2.588, 7.62], [14.131, 9.406, 3.369], [9.145, 3.107, 8.349], [5.299, 1.444, 5.81], [11.491, 9.916, 11.202], [9.299, 9.747, 2.942], [13.001, 2.894, 5.045], [7.472, 8.845, 5.017], [6.619, 0.676, 10.969], [13.08, 5.24, 8.587]], "Te": [[1.08, 4.546, 9.596], [3.933, 6.457, 11.752], [5.285, 11.703, 9.836], [11.218, 8.275, 4.51], [10.142, 5.857, 8.162], [5.919, 2.858, 12.642], [1.707, 11.35, 8.585], [9.979, 9.577, 7.284], [6.968, 9.591, 12.406], [0.793, 4.291, 13.942], [13.862, 6.611, 12.518], [0.594, 8.673, 6.048], [10.428, 4.006, 4.885], [2.594, 8.086, 8.75], [7.858, 13.538, 12.591], [6.599, 14.276, 3.265], [13.664, 8.429, 9.704], [14.25, 6.923, 2.092], [8.473, 5.352, 14.025], [12.347, 14.806, 4.942], [1.514, 9.651, 1.568], [12.636, 2.39, 8.194], [14.419, 2.826, 11.853], [10.021, 10.937, 13.981], [8.975, 1.838, 3.93], [11.41, 14.332, 11.168], [0.792, 14.441, 2.842], [11.158, 3.625, 0.877], [11.406, 6.634, 2.206], [2.328, 2.002, 14.59], [13.188, 0.842, 13.544], [3.789, 2.048, 8.176], [13.436, 12.118, 11.386], [12.036, 8.619, 13.643], [13.535, 5.764, 5.794], [9.427, 12.72, 9.938], [3.219, 13.84, 5.788], [2.221, 5.44, 5.511], [2.752, 10.285, 11.972], [10.054, 14.614, 1.03], [3.473, 12.784, 0.277], [5.248, 5.069, 0.091], [5.181, 8.527, 3.247], [8.225, 6.413, 2.727], [3.099, 2.353, 3.651], [11.735, 4.954, 11.657], [10.373, 12.243, 3.727], [0.563, 0.11, 8.967], [6.578, 4.285, 8.751], [6.313, 11.172, 6.276], [4.289, 6.662, 7.109], [13.521, 2.919, 2.121], [10.766, 12.254, 7.393], [0.957, 13.644, 14.307], [9.437, 2.145, 11.01], [7.013, 0.073, 7.785], [6.109, 8.864, 0.181], [6.864, 7.885, 8.779], [6.661, 11.962, 1.563], [14.459, 11.175, 13.933], [2.914, 5.716, 1.5], [6.7, 3.369, 2.007], [2.275, 7.949, 13.364], [3.779, 14.605, 11.584], [7.831, 6.431, 11.523], [9.311, 0.028, 6.173], [6.523, 4.142, 5.963]]}}, "notes_on_the_results": {"why_null": "Values of hse06_gap_between_levels_at_gamma_ev that aren't known to be sound are left out. Values of youngs_modulus_gpa, bulk_modulus_gpa and shear_modulus_gpa that aren't known to be sound are left out."}, "run_times": ["melt and quench on a learned NEP in LAMMPS, and an anneal on PET-MAD-S 1.6, 6 runs (97 to 103 atoms): 638 to 1,300 s each on 4 vCPUs (AMD EPYC, Intel Xeon).", "r²SCAN+rVV10 relaxation in our DFT code, 6 runs (97 to 103 atoms): 126 to 495 s each on 8 vCPUs (AMD EPYC, Intel Xeon).", "r²SCAN optical spectrum and HSE06 levels in our DFT code, 6 runs (97 to 103 atoms): 118 to 311 s each on 16 vCPUs (AMD EPYC, Intel Xeon)."]}